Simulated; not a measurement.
{"formula": "Sc6Ag5In", "space_group": "Cmmm", "property": "relaxed structure and formation energy", "method": {"name": "r²SCAN", "program": "dft", "known_error": "On alloys and other crystals with few anions or none in our tests, it missed measured formation enthalpies by 0.05 eV per atom and volumes by 1.5% on average. Its competing phases and elements may have used any of our builds. Put on one zero, their energies agreed within 0.13 meV per atom in nine of ten, but about one magnetic run in fifty ended in another state."}, "notes": ["A learned potential took the relaxation's first steps, and DFT finished it. No distortion of lower symmetry was looked for, except any that an order of spins or orbitals brings, so the crystal may be unstable against one.", "The hull is built from a list of measured and predicted phases of these elements, in the same method. Most of those were relaxed by a learned potential and then loosely by DFT, which in a few left the potential's cell as it was.", "In our tests the cohesive energies of 22 transition metals missed by 0.4 eV per atom on average, and a compound carries its elements' errors in proportion.", "The states at the Fermi level are averaged over about 0.1 eV.", "A label such as Sc1 counts that element's sites, in the structure's order.", "The formation energy is relative to hcp Sc (ferromagnetic in r²SCAN, unlike the real metal; the moments lower that metal by about 40 meV per Sc atom), fcc Ag and tetragonal In.", "Our list of phases has no other structure of this formula, so none was compared."], "structure": {"cell": {"a": 4.841, "b": 14.541, "c": 6.945}, "sites": [["Sc", "4k", 0, 0, 0.2405], ["Sc", "8n", 0, 0.33, 0.246], ["Ag", "2b", 0.5, 0, 0], ["Ag", "4i", 0, 0.1659, 0], ["Ag", "4j", 0, 0.1627, 0.5], ["In", "2c", 0.5, 0, 0.5]], "relaxed_in": "r²SCAN", "before_relaxation": {"source": "a calculated one from the Alexandria database", "space_group": "Cmmm", "cell": {"a": 4.857, "b": 14.571, "c": 7.019}, "sites": [["Sc", "4k", 0, 0, 0.2405], ["Sc", "8n", 0, 0.3306, 0.2458], ["Ag", "2b", 0.5, 0, 0], ["Ag", "4i", 0, 0.1664, 0], ["Ag", "4j", 0, 0.1623, 0.5], ["In", "2c", 0.5, 0, 0.5]]}}, "values": {"formation_energy_eV_per_atom": -0.317, "energy_above_hull_meV_per_atom": 8, "cohesive_energy_eV_per_atom": 3.73, "band_gap_eV": 0.0, "states_at_fermi_level_per_eV_per_atom": 0.66, "unenhanced_sommerfeld_coefficient_mJ_per_K2_per_mol_of_atoms": 1.56, "density_g_per_cm3": 6.28, "volume_Å3_per_atom": 20.37, "magnetic_order": "none", "dimensions_of_bonding": 3, "is_polar": false, "nearest_neighbours_Å": {"Sc–Ag": 2.93, "Sc–In": 3.02}, "neighbours": {"Sc1": "6 Ag (2 at 2.93, 2 at 2.94 and 2 at 2.97 Å), 2 In at 3.02 Å and 6 Sc (1 at 3.34, 4 at 3.46 and 1 at 3.60 Å)", "Sc2": "7 Ag at 2.93 to 3.01 Å, 1 In at 3.04 Å and 6 Sc at 3.36 to 3.53 Å", "Ag1": "8 Sc (4 at 2.94 and 4 at 3.01 Å), 4 Ag at 3.42 Å and 2 In at 3.47 Å", "Ag2": "8 Sc (4 at 2.93 and 4 at 2.96 Å) and 6 Ag (2 at 3.42, 2 at 3.44 and 2 at 3.47 Å)", "Ag3": "8 Sc (2 at 2.97 and 6 at 3.00 Å), 2 In at 3.39 Å and 4 Ag (2 at 3.47 and 2 at 3.51 Å)", "In": "8 Sc (4 at 3.02 and 4 at 3.04 Å) and 6 Ag (4 at 3.39 and 2 at 3.47 Å)"}, "lowest_mixture_of_other_formulas": [{"formula": "ScAg", "space_group": "Pm-3m", "share_of_atoms": 0.5, "formation_energy_eV_per_atom": -0.266, "structure_is_from": "the Materials Project"}, {"formula": "ScAg2", "space_group": "I4/mmm", "share_of_atoms": 0.25, "formation_energy_eV_per_atom": -0.292, "structure_is_from": "the Materials Project"}, {"formula": "Sc2In", "space_group": "P6_3/mmc", "share_of_atoms": 0.25, "formation_energy_eV_per_atom": -0.477, "structure_is_from": "the Materials Project"}], "energy_above_that_mixture_meV_per_atom": 8}, "notes_on_the_results": {"notes": ["The relaxed crystal is itself among the listed phases, one from Alexandria.", "No lower state came from starting with parallel or opposed spins."]}, "run_times": {"relaxation_and_ground_state": ["The learned potential PET-MAD, first guess at the structure, which DFT may not use (12 atoms): 14 s on 4 vCPUs (AMD EPYC).", "r²SCAN single point, 9 runs (12 atoms): from 13 s (144 k-points, light settings) to 40 s (144 k-points, spin-polarised, light settings) on 4 vCPUs (AMD EPYC), summing to 3.8 min.", "r²SCAN single point, 4 runs: from 11 s (12 atoms, 360 k-points) to 23 s (24 atoms, 80 k-points, spin-polarised, light settings) on 16 vCPUs (AMD EPYC), summing to 64 s.", "r²SCAN relaxation, 2 runs (12 atoms): 13 s (160 k-points, 5 steps) and 16 s (360 k-points, 4 steps) on 16 vCPUs (AMD EPYC).", "r²SCAN single point with band energies (12 atoms, 192 k-points, bands at 190 k-points): 15 s on 16 vCPUs (AMD EPYC).", "Together these used 45 vCPU-minutes."]}}